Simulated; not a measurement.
{"formula": "TbNiIn2", "space_group": "Cmcm", "property": "phonon spectrum", "method": {"name": "harmonic phonons by finite displacements in r²SCAN", "program": "Our DFT code for the forces and phonopy 4.13 for the interpolation, with our own scripts for the force constants and sums", "known_error": "In our tests on crystals that r²SCAN makes metals without moments, the entropy at 298 K was typically 2% from the measured one and at worst 13% too low (13 crystals), the highest optical frequency at Γ, without any longitudinal shift, typically 4% and at worst 14% (14), and the zone's boundary wasn't tested."}, "notes": ["The force constants are from frozen waves at 12 distinct wavevectors, on a superlattice that is at least 14 Å across.", "The electrons are smeared by 0.15 eV, which weakens any anomaly that comes from the Fermi surface.", "The sums over the modes are given whether or not the crystal survives to each temperature, and leave out anharmonicity, thermal expansion and the electrons' part.", "The sums also lack the part of the 4f electrons that are held in the core.", "The k-points can move a metal's low modes far: in our tests a denser mesh raised one by half in one metal, and made a large imaginary one real in another.", "An instability that the Fermi surface causes between the calculated wavevectors could be missed, as could a weak one to a uniform strain.", "The Debye temperature is that of a Debye spectrum with the same mean frequency, and can lie far from the usual one, which rests on the sound waves.", "The dispersion's lines are in the reciprocal axes of the conventional cell, and run from Γ up to the wave that doubles the primitive cell. A point with * is interpolated, which is least sure for the lowest branches, and can make a real mode imaginary.", "Wavevectors q are in the reciprocal axes of the conventional cell. After ≡ comes the shortest equivalent one.", "Our tests of these vibrations against measurement had no crystal with a partly filled 4f shell in the core.", "The remaining notes are on the crystal's structure and ground state.", "Tb is calculated as trivalent, with its 4f electrons held in the core, so their moment and levels are left out. Its PAW file is pslibrary's, regenerated with an added f projector that was set by agreement with VASP."], "structure": {"cell": {"a": 4.318, "b": 10.453, "c": 7.305}, "sites": [["Tb", "4c", 0, 0.0677, 0.25], ["Ni", "4c", 0, 0.7874, 0.25], ["In", "8f", 0, 0.3555, 0.0497]], "relaxed_in": "r²SCAN", "starting_structure": "a calculated one from the Materials Project"}, "values": {"has_imaginary_modes": false, "highest_frequency_cm-1": 199, "optical_frequencies_at_gamma_cm-1": [79, 82, 84, 85, 105, 109, 112, 113, 115, 120, 120, 126, 132, 144, 148, 165, 176, 181, 187, 187, 195], "frequencies_at_zone_boundary_cm-1": {"q = (0, 0, 1/2)": [51, 51, 63, 63, 79, 79, 93, 93, 97, 97, 112, 112, 127, 127, 131, 131, 150, 150, 160, 160, 183, 183, 199, 199], "q = (1, 0, 0) ≡ (0, 1, 0)": [57, 59, 63, 65, 73, 80, 90, 96, 100, 103, 106, 114, 119, 121, 125, 132, 135, 158, 172, 178, 180, 186, 187, 193], "q = (1/2, 1/2, 0)": [60, 71, 71, 74, 78, 85, 87, 93, 97, 102, 108, 115, 127, 130, 135, 140, 142, 150, 160, 162, 190, 190, 194, 195], "q = (1/2, 1/2, 1/2)": [64, 64, 72, 72, 77, 77, 88, 88, 101, 101, 112, 112, 135, 135, 139, 139, 151, 151, 154, 154, 188, 188, 199, 199], "q = (1, 0, 1/2) ≡ (0, 1, 1/2)": [68, 68, 74, 74, 76, 76, 83, 83, 92, 92, 117, 117, 125, 125, 133, 133, 144, 144, 166, 166, 181, 181, 198, 198]}, "dispersion_cm-1": {"(ζ, 0, 0)": {"ζ = 0": [0, 0, 0, 79, 82, 84, 85, 105, 109, 113, 113, 115, 120, 120, 126, 132, 144, 148, 165, 176, 181, 187, 187, 195], "ζ = 1/4*": [38, 56, 69, 72, 81, 82, 84, 94, 95, 107, 107, 120, 122, 128, 133, 136, 145, 150, 166, 168, 188, 189, 189, 191], "ζ = 1/2*": [60, 68, 70, 74, 77, 86, 87, 89, 97, 101, 104, 118, 126, 129, 136, 138, 147, 148, 156, 164, 190, 190, 194, 195], "ζ = 3/4*": [61, 63, 68, 74, 78, 80, 84, 94, 94, 108, 108, 111, 119, 120, 129, 131, 146, 155, 169, 173, 187, 188, 189, 192], "ζ = 1": [57, 59, 63, 65, 73, 80, 90, 96, 100, 103, 106, 114, 119, 121, 125, 132, 135, 158, 172, 178, 180, 186, 187, 193]}, "(0, ζ, 0)": {"ζ = 0": [0, 0, 0, 79, 82, 84, 85, 105, 109, 113, 113, 115, 120, 120, 126, 132, 144, 148, 165, 176, 181, 187, 187, 195], "ζ = 1/4*": [15, 18, 31, 79, 80, 84, 85, 104, 107, 110, 110, 115, 120, 124, 127, 133, 146, 147, 167, 177, 181, 186, 187, 195], "ζ = 1/2*": [30, 35, 60, 75, 80, 81, 83, 101, 103, 104, 108, 118, 119, 127, 129, 135, 140, 152, 169, 178, 180, 186, 187, 194], "ζ = 3/4*": [45, 50, 71, 72, 77, 81, 82, 97, 98, 103, 107, 116, 119, 126, 129, 131, 135, 156, 171, 179, 179, 186, 187, 194], "ζ = 1": [57, 59, 63, 65, 73, 80, 90, 96, 100, 103, 106, 114, 119, 121, 125, 132, 135, 158, 172, 178, 180, 186, 187, 193]}, "(0, 0, ζ)": {"ζ = 0": [0, 0, 0, 79, 82, 84, 85, 105, 109, 113, 113, 115, 120, 120, 126, 132, 144, 148, 165, 176, 181, 187, 187, 195], "ζ = 1/8*": [14, 17, 21, 75, 85, 85, 86, 100, 108, 111, 115, 117, 120, 121, 128, 128, 146, 149, 164, 174, 181, 186, 189, 196], "ζ = 1/4*": [27, 34, 42, 69, 83, 88, 88, 94, 105, 106, 114, 116, 123, 123, 126, 130, 148, 149, 162, 169, 181, 186, 193, 198], "ζ = 3/8*": [40, 49, 57, 64, 74, 89, 91, 94, 97, 101, 112, 113, 126, 127, 128, 131, 150, 150, 160, 164, 182, 184, 197, 199], "ζ = 1/2": [51, 51, 63, 63, 79, 79, 93, 93, 97, 97, 112, 112, 127, 127, 131, 131, 150, 150, 160, 160, 183, 183, 199, 199]}}, "density_of_states": {"bin_width_cm-1": 10, "percent_of_modes": [0, 0, 0, 1, 2, 3, 6, 9, 10, 7, 6, 6, 9, 8, 6, 6, 4, 1, 8, 8]}, "mean_frequency_cm-1": 122, "mean_frequency_by_element_cm-1": {"Tb": 93, "Ni": 155, "In": 119}, "debye_temperature_of_the_mean_frequency_K": 233, "widest_gap_cm-1": 0, "zero_point_energy_meV_per_atom": 22.6, "vibrational_free_energy_meV_per_atom": {"50 K": 22, "100 K": 16, "200 K": -9, "298 K": -45, "600 K": -202, "1000 K": -469}, "vibrational_entropy_J_per_K_mol_atoms": {"50 K": 5.4, "100 K": 16.0, "200 K": 31.0, "298 K": 40.5, "600 K": 57.6, "1000 K": 70.3}, "isochoric_heat_capacity_J_per_K_mol_atoms": {"50 K": 10.7, "100 K": 19.2, "200 K": 23.3, "298 K": 24.2, "600 K": 24.7, "1000 K": 24.9}, "isochoric_specific_heat_at_298_K_J_per_g_K": 0.216, "mean_on_site_force_constant_N_per_m": {"Tb": 90, "Ni": 89, "In": 107}, "rms_displacement_along_one_axis_at_298_K_Å": {"Tb": 0.089, "Ni": 0.09, "In": 0.085}, "rms_displacement_along_one_axis_at_0_K_Å": {"Tb": 0.036, "Ni": 0.046, "In": 0.038}, "rms_displacement_by_axis_at_298_K_Å": {"Tb": {"a": 0.089, "b": 0.088, "c": 0.089}, "Ni": {"a": 0.084, "b": 0.099, "c": 0.087}, "In": {"a": 0.088, "b": 0.089, "c": 0.079}}}, "ground_state": {"method": "r²SCAN", "program": "our DFT code", "energy_above_hull_meV_per_atom": 0, "magnetic_order_without_4f_moments": "none"}, "notes_on_the_results": {"notes": ["The zone's boundary is listed only where a wave doubles the cell. The softest mode there has 51% of its kinetic energy on In, 38% on Tb and 10% on Ni, and moves the atoms mostly along b.", "The spectrum has no gap wider than 6 cm⁻¹."]}, "run_times": {"this_property": ["Our DFT code, r²SCAN single point (8 atoms, 576 k-points): 32 s on 4 vCPUs (Intel Xeon).", "Our DFT code, r²SCAN single point, 64 runs: from 39 s (8 atoms, 576 k-points) to 12 min (48 atoms, 96 k-points) on 16 vCPUs, summing to 4.6 h.", "phonopy, phonon spectrum and thermal properties from given force constants (8 atoms): 2 s on 4 vCPUs (AMD EPYC).", "phonopy, phonon density of states from given force constants (8 atoms): 2 s on 4 vCPUs (AMD EPYC).", "phonopy, phonon dispersion from given force constants (8 atoms): 1 s on 4 vCPUs (AMD EPYC).", "Together these used 73 vCPU-hours."]}}